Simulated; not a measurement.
{"formula": "Gd3Sn7", "space_group": "Cmmm", "property": "Mössbauer parameters", "of": {"nucleus": "119Sn"}, "method": {"name": "r²SCAN", "program": "dft", "known_error": "In our tests its isomer shifts missed 27 measured ones by 0.12 mm/s on average, and its splittings were typically a quarter off, and too large for tin(II)."}, "notes": ["The parameters are for atoms at rest. Velocities are for the γ ray of 23.87 keV. The splitting has the sign of eQVzz, for the excited level's tabulated quadrupole moment Q of −132 mb (Stone, IAEA, INDC(NDS)-0833, 2021). A site's number counts its element's sites in the structure's order.", "The hyperfine field rests on the calculated magnetic order, leaves out its orbital and dipolar parts, and isn't given as a value. At Sb in Pd₂MnSb it was 15% too large (Phys. Rev. C 13, OSTI 7362589).", "The isomer shift is against CaSnO₃ or SnO₂, from the density at the nucleus by a straight line that is fitted to the measured shifts of 27 sites. How well it ranks similar crystals hasn't been tested.", "Spin–orbit coupling is left out, which can move the gradients at and beside Gd and Sn. In our tests it moved some heavy elements' by next to nothing, and Bi's in Bi₂Se₃ by over half.", "The gradients are those of the magnetic state, whose order, uneven filling of the orbitals or slight distortion can give a site a gradient or an asymmetry that the structure's symmetry forbids.", "Where the asymmetry is near 1, the signs and Vzz's axis say little.", "The remaining notes are on the crystal's structure and ground state.", "r²SCAN can choose the wrong magnetic order in a metal."], "structure": {"cell": {"a": 4.4, "b": 26.92, "c": 4.454}, "sites": [["Gd", "2a", 0, 0, 0], ["Gd", "4j", 0, 0.3128, 0.5], ["Sn", "2c", 0.5, 0, 0.5], ["Sn", "4i", 0, 0.2133, 0], ["Sn", "4i", 0, 0.4039, 0], ["Sn", "4j", 0, 0.0948, 0.5]], "relaxed_in": "r²SCAN", "starting_structure": "a measured one from the Crystallography Open Database"}, "values": {"sites": {"Sn1": {"isomer_shift_mm_per_s": 2.5, "quadrupole_splitting_mm_per_s": -2.16, "Vzz_1e21_V_per_m2": 26.0, "asymmetry": 0.01, "Vzz_axis": "along b", "contact_hyperfine_field_T": null}, "Sn2": {"isomer_shift_mm_per_s": 2.15, "quadrupole_splitting_mm_per_s": 1.56, "Vzz_1e21_V_per_m2": -16.6, "asymmetry": 0.93, "Vzz_axis": "along c", "contact_hyperfine_field_T": null}, "Sn3": {"isomer_shift_mm_per_s": 2.27, "quadrupole_splitting_mm_per_s": 0.84, "Vzz_1e21_V_per_m2": -10.1, "asymmetry": 0.09, "Vzz_axis": "along b", "contact_hyperfine_field_T": null}, "Sn4": {"isomer_shift_mm_per_s": 2.25, "quadrupole_splitting_mm_per_s": 0.8, "Vzz_1e21_V_per_m2": -9.61, "asymmetry": 0.13, "Vzz_axis": "along b", "contact_hyperfine_field_T": null}}, "mean_isomer_shift_mm_per_s": 2.26}, "ground_state": {"method": "r²SCAN", "program": "dft", "energy_above_hull_meV_per_atom": 7, "magnetic_order": "antiferromagnetic"}, "notes_on_the_results": {"notes": ["At Sn1 the calculation gives a contact hyperfine field of size 0.9 T.", "At Sn2 the calculation gives a contact hyperfine field of size 0.3 to 1.2 T.", "At Sn3 the calculation gives a contact hyperfine field of size 8.5 to 8.8 T.", "At Sn4 the calculation gives a contact hyperfine field of size 0.3 to 5.9 T.", "By Löwdin's projections, Sn1's valence shell holds 1.49 s and 2.43 p electrons, of which the p orbital along the axis of Vzz holds 0.62 electrons, and the two across it 0.91 each on average; Sn2's valence shell holds 1.41 s and 2.77 p electrons, of which the p orbital along the axis of Vzz holds 1.08 electrons, and the two across it 0.85 each on average; Sn3's valence shell holds 1.47 s and 2.59 p electrons, of which the p orbital along the axis of Vzz holds 0.96 electrons, and the two across it 0.81 each on average. These counts move charge from anions to cations, so they compare only between sites with like neighbours, and to about 0.03 electron. In our tests such counts followed large changes of a gradient, but not always those of about 10%. In a few test crystals an s electron was worth about +3.6 mm/s of shift, and a p electron −0.4."]}, "run_times": {"this_property": ["r²SCAN single point with electric field gradients, 2 runs (20 atoms, spin-polarised): 2.6 min (180 k-points) and 6.9 min (336 k-points) on 16 vCPUs (AMD EPYC).", "r²SCAN single point (20 atoms, 240 k-points, spin-polarised): 4.1 min on 16 vCPUs (AMD EPYC).", "Together these used 3.6 vCPU-hours."]}}